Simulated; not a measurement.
{"formula": "BaGeMoO5", "space_group": "C2/c", "property": "relaxed structure and formation energy", "method": {"name": "r²SCAN+U (U = 2.7 eV on Mo)", "program": "our DFT code", "known_error": "On oxides and halides with a U in our tests, it missed measured formation enthalpies by 0.03 eV per atom and volumes by 1% on average. Its competing phases and elements may have used any of our builds. Put on one zero, their energies agreed within 0.13 meV per atom in nine of ten, but about one magnetic run in fifty ended in another state."}, "notes": ["A learned potential took the relaxation's first steps, and DFT finished it. No distortion of lower symmetry was looked for, except any that an order of spins or orbitals brings, so the crystal may be unstable against one.", "The hull is built from a list of measured and predicted phases of these elements, in the same method. Most of those were relaxed by a learned potential and then loosely by DFT, which in a few left the potential's cell as it was.", "The energies of the metals with a U, and of O₂, F₂ and Cl₂, each have a shift that is fitted to measured formation enthalpies.", "A label such as O1 counts that element's sites, in the structure's order.", "Our list of phases has no other structure of this formula, so none was compared.", "In r²SCAN+U, our DFT code puts Mo₂O₃, of which our lists have no measured sample, 0.2 eV per Mo below a mixture of Mo and MoO₂, with the metal at its fitted energy. VASP, whose U acts on other orbitals, puts it 0.1 eV above. So the energy of a reaction in which trivalent Mo changes its valence is unsure by a few tenths of an eV per Mo, which can bear on the energy above the hull. The U also works against Mo–Mo bonds, and removes the pairs of MoO₂'s measured structure.", "Its gap is called direct or indirect in the zone of the magnetic cell, which is twice as large as the crystal's primitive cell and folds its bands.", "The gap in r²SCAN+U may be too narrow, but a U on Mo or W can also open a gap in a crystal that is really a metal.", "r²SCAN+U can choose the wrong magnetic order, or give one to a crystal that really has none."], "caution": "Some of these results are doubtful; see the notes after them.", "values": {"formation_energy_eV_per_atom": -2.38, "energy_above_hull_meV_per_atom": 14, "band_gap_eV": 0.85, "gap_is_direct": false, "least_direct_gap_eV": 0.88, "density_g_per_cm3": 5.6, "volume_Å3_per_atom": 14.3, "magnetic_order": "antiferromagnetic", "kind_of_order_is_decided_in_this_method": true, "net_moment_μB_per_formula_unit": 0.0, "dimensions_of_bonding": 3, "is_polar": false, "nearest_neighbours_Å": {"Ge–O": 1.76, "Mo–O": 1.92, "Ba–O": 2.65}, "neighbours": {"Ba": "9 O (7 at 2.65 to 2.75 and 2 at 3.45 Å) and 1 Ge at 3.40 Å [2 more O at 3.76 Å]", "Ge": "4 O (2 at 1.76 and 2 at 1.77 Å) [GeO₄ tetrahedron, angles 104 to 113°]", "Mo": "6 O (2 at 1.92, 2 at 2.11 and 2 at 2.12 Å) [MoO₆ octahedron, uneven bonds, angles 85 to 95°]", "O1": "2 Mo at 1.92 Å (152° apart) and 1 Ba at 2.71 Å", "O2": "1 Ge at 1.76 Å, 1 Mo at 2.12 Å (Ge–O–Mo 127°) and 2 Ba at 2.65 and 2.75 Å", "O3": "1 Ge at 1.77 Å, 1 Mo at 2.11 Å (Ge–O–Mo 147°) and 2 Ba at 2.70 and 3.45 Å"}, "shortest_distances_of_other_pairs_Å": {"Ge–Mo": 3.48, "Ba–Mo": 3.61, "Mo–Mo": 3.73}, "lowest_mixture_of_other_formulas": [{"formula": "BaGeO3", "space_group": "C2/c", "share_of_atoms": 0.347, "formation_energy_eV_per_atom": -2.59, "structure_is_from": "OQMD"}, {"formula": "BaMoO4", "space_group": "I4_1/a", "share_of_atoms": 0.25, "formation_energy_eV_per_atom": -2.666, "structure_is_from": "the Materials Project"}, {"formula": "Mo2O3", "space_group": "R-3c", "share_of_atoms": 0.208, "formation_energy_eV_per_atom": -1.926, "structure_is_by_analogy": true}, {"formula": "BaGe4O9", "space_group": "P321", "share_of_atoms": 0.194, "formation_energy_eV_per_atom": -2.192, "structure_is_from": "the Materials Project"}], "energy_above_that_mixture_meV_per_atom": 14}, "structure": {"cell": {"a": 7.055, "b": 9.512, "c": 7.465, "beta": 114.05}, "sites": [["Ba", "4e", 0, 0.3343, 0.25], ["Ge", "4e", 0, 0.6913, 0.25], ["Mo", "4a", 0, 0, 0], ["O", "4e", 0, 0.0495, 0.25], ["O", "8f", 0.0929, 0.2066, 0.6061], ["O", "8f", 0.1937, 0.4231, 0.9084]], "relaxed_in": "r²SCAN+U (U = 2.7 eV on Mo)", "before_relaxation": {"source": "a calculated one from the Alexandria database", "space_group": "C2/c", "cell": {"a": 7.184, "b": 9.634, "c": 7.613, "beta": 114.58}, "sites": [["Ba", "4e", 0, 0.3325, 0.25], ["Ge", "4e", 0, 0.6905, 0.25], ["Mo", "4a", 0, 0, 0], ["O", "4e", 0, 0.0524, 0.25], ["O", "8f", 0.0914, 0.2083, 0.6062], ["O", "8f", 0.1936, 0.4258, 0.9052]]}}, "notes_on_the_results": {"notes": ["Through its 9 O, Ba shares edges with 4 Ba, 3 Ge and 4 Mo, and corners with 2 Ge and 2 Mo. Through its 4 O, Ge shares edges with 3 Ba, and corners with 2 Ba and 4 Mo. Through its 6 O, Mo shares edges with 4 Ba, and corners with 2 Ba, 4 Ge and 2 Mo (Mo–O–Mo 152°).", "The formation energy is relative to bcc Ba, diamond Ge, Mo's fitted energy and O₂'s fitted energy.", "Occupations of the d shells' natural orbitals, out of 1 for each spin, with U = 2.7 eV on Mo: Mo, majority 0.98, 0.89, 0.50, 0.35, 0.30 and minority 0.32, 0.28, 0.19, 0.17, 0.13.", "The electrons with a U may settle in several states, and this is the lowest that a search found in this cell."]}, "run_times": {"relaxation_and_ground_state": ["The learned potential PET-MAD, first guess at the structure, which DFT may not use (16 atoms): 11 s on 4 vCPUs (Intel Xeon).", "Our DFT code, r²SCAN+U single point, 14 runs: from 9 s (16 atoms, 30 k-points, light settings) to 40 s (16 atoms, 45 k-points, spin-polarised) on 4 vCPUs (Intel Xeon), summing to 5.4 min.", "Our DFT code, r²SCAN+U single point, 7 runs (spin-polarised): from 16 s (32 atoms, 18 k-points, light settings) to 2.0 min (32 atoms, 90 k-points) on 16 vCPUs (Intel Xeon), summing to 4.0 min.", "Our DFT code, r²SCAN+U search for the lowest filling of the orbitals, 2 runs (spin-polarised, light settings): 41 s (32 atoms, 8 k-points) and 75 s (16 atoms, 18 k-points) on 4 vCPUs (Intel Xeon).", "Our DFT code, r²SCAN+U relaxation, 4 runs (spin-polarised): from 19 s (16 atoms, 45 k-points, 7 steps) to 64 s (32 atoms, 90 k-points, 5 steps) on 16 vCPUs (Intel Xeon), summing to 2.5 min.", "Our DFT code, r²SCAN+U single point with band energies, 5 runs (32 atoms, 90 k-points, spin-polarised): from 41 s (bands at 23 k-points) to 2.0 min (bands at 104 k-points) on 16 vCPUs (Intel Xeon), summing to 6.2 min.", "Together these used 3.9 vCPU-hours."]}}